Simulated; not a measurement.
{"formula": "Ag2CdGeTe3Se", "space_group": "Cm", "property": "electronic permittivity and Born charges", "method": {"name": "HSE06 perturbation theory, with the ions held, on the structure from r²SCAN+rVV10", "program": "dft", "known_error": "In our tests of HSE06 on 19 crystals without moments, the electronic permittivity was typically 2% from the measured one, and at worst 35% too low."}, "notes": ["The structure's stability wasn't tested in HSE06.", "The remaining notes are on the crystal's structure and ground state.", "The ground state's two gaps alone don't show whether spin–orbit coupling has inverted the bands.", "r²SCAN+rVV10 puts Cu's and Ag's filled d levels too high, so such a compound's gap is typically 0.6 to 1.1 eV too narrow, and can close.", "With spin–orbit coupling a gap in r²SCAN+rVV10 is usually too narrow, unless the bands are inverted, so it needn't be nearer the real one than the gap without."], "caution": "Some of these results are doubtful; see the notes after them.", "values": {"electronic_permittivity": null, "refractive_index": null, "principal_refractive_indices": null, "birefringence": null, "reflectance_below_the_gap": null, "electronic_polarisability_Å3_per_formula_unit": null, "electronic_permittivity_tensor": null, "born_charges_e": null}, "structure": {"cell": {"a": 8.714, "b": 8.848, "c": 7.561, "beta": 124.39}, "sites": [["Ag", "4b", 0, 0.2339, 0], ["Cd", "2a", 0.5094, 0, 0.4776], ["Ge", "2a", 0.0196, 0, 0.4802], ["Te", "2a", 0.6554, 0, 0.2217], ["Te", "4b", 0.1229, 0.234, 0.7317], ["Se", "2a", 0.1312, 0, 0.2537]], "relaxed_in": "r²SCAN+rVV10", "starting_structure": "a calculated one from the Open Quantum Materials Database"}, "ground_state": {"method": "r²SCAN+rVV10", "program": "dft", "energy_above_hull_meV_per_atom": 27, "magnetic_order": "none"}, "notes_on_the_results": {"notes": ["The numbers that follow are only as calculated, and are too unsure to count as results. The response to a field didn't converge with the k-points of our usual mesh, and no finer one was run.", "Electronic permittivity ε∞, with the ions held: 8.24 along b, and from 7.78 to 8.53 in the plane of a and c, with a mean of 8.18. Well below the gap and above the vibrations, the mean gives a refractive index of 2.861, and the birefringence is 0.132.", "Born charges in e, as means over directions: Ag +1.14, Cd +2.43 (principal values +1.73, +2.75 and +2.82), Ge +2.45, Te1 −1.62 (principal values −2.23, −1.48 and −1.13), Te2 −1.65 (principal values −2.40, −1.57 and −0.97), Se −2.26 (principal values −3.22, −1.96 and −1.61).", "Where the gap without exact exchange is narrow or closed, as it is here, HSE06's electronic permittivity can be far off.", "Spin–orbit coupling may invert the bands, and these values, which leave it out, could then be far off."]}, "run_times": {"this_property": ["HSE06 single point (8 atoms, 32 k-points): 22 s on 16 vCPUs (AMD EPYC).", "HSE06 DFPT permittivity and Born charges with their ground state (8 atoms, 32 k-points): 19 min on 16 vCPUs (AMD EPYC).", "Together these used 5.1 vCPU-hours."]}}